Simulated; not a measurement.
{"formula": "La3YTe6", "space_group": "Pnnm", "property": "relaxed structure and formation energy", "method": {"name": "r²SCAN+rVV10", "program": "dft"}, "notes": ["A learned potential took the relaxation's first steps, and DFT finished it. No distortion of lower symmetry was looked for, except any that an order of spins or orbitals brings, so the crystal may be unstable against one.", "The values with spin–orbit coupling rest on a further run, with no atom moved. All the others leave it out.", "The hull is built from a list of measured and predicted phases of these elements, in the same method. Most of those were relaxed by a learned potential and then loosely by DFT, which in a few left the potential's cell as it was.", "In our tests the cohesive energies of 22 transition metals missed by 0.4 eV per atom on average, and a compound carries its elements' errors in proportion.", "A label such as La1 counts that element's sites, in the structure's order.", "The formation energy is relative to double hcp La, hcp Y (ferromagnetic in r²SCAN+rVV10, unlike the real metal; the moments lower that metal by about 40 meV per Y atom) and trigonal Te.", "Our list of phases has no other structure of this formula, so none was compared.", "Its band edges weren't searched for again with spin–orbit coupling, so its gap with that may be too wide. Its two gaps alone don't show whether spin–orbit coupling has inverted the bands.", "With spin–orbit coupling a gap in r²SCAN+rVV10 is usually too narrow, unless the bands are inverted, so it needn't be nearer the real one than the gap without."], "caution": "Some of these results are doubtful; see the notes after them.", "structure": {"cell": {"a": 15.744, "b": 19.221, "c": 4.44}, "sites": [["La", "4g", 0.2499, 0.1, 0], ["La", "4g", 0.3212, 0.8493, 0], ["La", "4g", 0.4499, 0.2803, 0], ["Y", "2a", 0, 0, 0], ["Y", "2c", 0, 0.5, 0], ["Te", "4g", 0.1044, 0.2445, 0], ["Te", "4g", 0.1262, 0.8878, 0], ["Te", "4g", 0.1885, 0.7112, 0], ["Te", "4g", 0.1909, 0.4765, 0], ["Te", "4g", 0.4072, 0.581, 0], ["Te", "4g", 0.4745, 0.1075, 0]], "relaxed_in": "r²SCAN+rVV10", "before_relaxation": {"source": "a guess, made by putting other elements into another crystal's structure, and relaxing or resizing it with learned potentials", "space_group": "Pnnm", "cell": {"a": 15.911, "b": 19.197, "c": 4.493}, "sites": [["La", "4g", 0.2481, 0.1013, 0], ["La", "4g", 0.3195, 0.8495, 0], ["La", "4g", 0.4518, 0.2804, 0], ["Y", "2a", 0, 0, 0], ["Y", "2c", 0, 0.5, 0], ["Te", "4g", 0.1057, 0.2451, 0], ["Te", "4g", 0.1246, 0.8868, 0], ["Te", "4g", 0.1878, 0.7113, 0], ["Te", "4g", 0.1907, 0.4766, 0], ["Te", "4g", 0.4077, 0.5811, 0], ["Te", "4g", 0.4751, 0.1073, 0]]}}, "values": {"formation_energy_eV_per_atom": -1.837, "energy_above_hull_meV_per_atom": 0, "cohesive_energy_eV_per_atom": 5.04, "band_gap_eV": 0.27, "gap_is_direct": true, "least_direct_gap_eV": 0.27, "density_g_per_cm3": 6.28, "volume_Å3_per_atom": 33.59, "magnetic_order": "none", "formation_energy_with_spin_orbit_eV_per_atom": -1.83, "band_gap_with_spin_orbit_eV": 0.12, "least_direct_gap_with_spin_orbit_eV": 0.12, "dimensions_of_bonding": 3, "is_polar": false, "nearest_neighbours_Å": {"Y–Te": 2.93, "La–Te": 3.16}, "neighbours": {"La1": "8 Te at 3.23 to 3.60 Å", "La2": "7 Te at 3.16 to 3.38 Å", "La3": "8 Te at 3.26 to 3.49 Å", "Y1 and Y2": "6 Te at 2.93 to 3.08 Å [YTe₆ octahedron, angles 87 to 93°]", "Te1 and Te3": "5 La at 3.22 to 3.60 Å", "Te2": "1 Y at 2.93 Å and 3 La (1 at 3.16 and 2 at 3.26 Å)", "Te4": "1 Y at 3.04 Å and 4 La (2 at 3.31 and 2 at 3.38 Å)", "Te5 and Te6": "2 Y at 3.06 to 3.08 Å and 3 La at 3.32 to 3.54 Å"}, "lowest_mixture_of_other_formulas": [{"formula": "La2Te3", "space_group": "Pnma", "share_of_atoms": 0.75, "formation_energy_eV_per_atom": -1.885, "structure_is_by_analogy": true}, {"formula": "Y2Te3", "space_group": "Fddd", "share_of_atoms": 0.25, "formation_energy_eV_per_atom": -1.685, "structure_is_from": "the Materials Project"}], "energy_above_that_mixture_meV_per_atom": -3}, "notes_on_the_results": {"notes": ["With a gap as narrow as this crystal's, r²SCAN+rVV10 can put the wrong valley lowest, as it does in Ge.", "Through its 8 Te, La1 shares faces with 3 La, edges with 5 La and 3 Y, and corners with 5 La and 2 Y. Through its 7 Te, La2 shares a face with 1 La, edges with 7 La and 2 Y, and corners with 5 La and 1 Y. Through its 8 Te, La3 shares faces with 4 La, edges with 4 La and 2 Y, and corners with 4 La and 2 Y. Through its 6 Te, Y1 shares edges with 6 La and 2 Y, and corners with 6 La. Through its 6 Te, Y2 shares edges with 8 La and 2 Y, and corners with 4 La.", "The relaxed crystal is itself among the listed phases, one built by analogy with a form of La₃LuSe₆.", "No moments survive from a start with parallel spins.", "The band gap is direct, at Γ.", "In r²SCAN+rVV10, a gap as narrow as this crystal's is often half the real one, or less."], "on_the_method": {"known_error": "On compounds with a large volume per atom in our tests, it missed measured formation enthalpies by 0.06 eV per atom and volumes by 1.7% on average. Its competing phases and elements may have used any of our builds. Put on one zero, their energies agreed within 0.13 meV per atom in nine of ten, but about one magnetic run in fifty ended in another state."}}, "run_times": {"relaxation_and_ground_state": ["The learned potential PET-MAD, first guess at the structure, which DFT may not use (40 atoms): 10 s on 4 vCPUs (AMD EPYC).", "r²SCAN+rVV10 single point, 6 runs (40 atoms): from 14 s (10 k-points, light settings) to 52 s (48 k-points) on 16 vCPUs (Intel Xeon), summing to 3.3 min.", "r²SCAN+rVV10 relaxation (40 atoms, 20 k-points, 5 steps): 49 s on 16 vCPUs (Intel Xeon).", "r²SCAN+rVV10 single point with band energies, 2 runs (40 atoms, 16 k-points): 32 s (bands at 5 k-points) and 2.7 min (bands at 64 k-points) on 16 vCPUs (Intel Xeon).", "r²SCAN+rVV10+SOC single point with band energies (40 atoms, 10 k-points, bands at 11 k-points): 1.9 min on 16 vCPUs (Intel Xeon).", "Together these used 2.5 vCPU-hours."]}}